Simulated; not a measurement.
{"formula": "Ca2FeSn2", "space_group": "C2/m", "property": "plasma frequency and Fermi velocity", "method": {"name": "r²SCAN", "program": "The DFT code and BoltzTraP2 26.3.1", "known_error": "In our tests on 28 metals, its plasma frequencies missed the measured ones by 13% in the median and were mostly too high, most of all in the magnets Fe and FeSn, at 1.7 and 2.6 times the measured."}, "notes": ["BoltzTraP2 interpolated the bands from 602 irreducible k-points. The sums over the Fermi surface are at 300 K, without spin–orbit coupling, averaged over magnetic domains. The plasma frequency is Drude's, unscreened. All electrons are taken to have one mean free path λ, which isn't calculated. Correlations that make electrons heavier are left out.", "These are the figures of the magnetic order that is given, and can change much with that order.", "The remaining notes are on the crystal's structure and ground state.", "r²SCAN puts the magnetic metals Cr, Fe and Co too low in energy beside many of their compounds, so one that has been made can seem unstable, most of all where that element is among its competing phases.", "A non-collinear magnetic order, of which none was calculated, may be lower.", "r²SCAN can give a metal moments that are too large, or that the real one lacks, and can choose the wrong order."], "caution": "Some of these results are doubtful; see the notes after them.", "structure": {"cell": {"a": 11.369, "b": 4.691, "c": 11.091, "beta": 118.74}, "sites": [["Ca", "4i", 0.002, 0, 0.3333], ["Ca", "4i", 0.1825, 0, 0.1037], ["Fe", "4i", 0.2795, 0, 0.6387], ["Sn", "4i", 0.345, 0, 0.4299], ["Sn", "4i", 0.4851, 0, 0.1257]], "relaxed_in": "r²SCAN", "starting_structure": "a guess, made by putting other elements into a known structure and scaling its cell"}, "values": {"plasma_frequency_eV": 0.78, "rms_fermi_velocity_1e5_m_per_s": 1.68, "resistivity_times_mean_free_path_1e-16_ohm_m2": 146, "lowest_plasma_frequency_eV": 0.74, "highest_plasma_frequency_eV": 0.83, "resistivity_times_mean_free_path_along_best_axis_1e-16_ohm_m2": 121, "resistivity_times_mean_free_path_along_worst_axis_1e-16_ohm_m2": 169}, "ground_state": {"method": "r²SCAN", "program": "dft", "energy_above_hull_meV_per_atom": 149, "magnetic_order": "antiferromagnetic"}, "notes_on_the_results": {"notes": ["The plasma frequency is 0.83 eV along b, 0.76 at 2° from [101] and 0.74 along [10−1], with a root mean square of 0.78. On their own k-mesh, these sums have 0.21 states per eV and atom at the Fermi level.", "The resistivity times λ is 121 × 10⁻¹⁶ Ω m² along b, 157 at 17° from the normal to the ab plane and 169 at 17° from a, with a harmonic mean of 146.", "In this method it has few carriers, whose number rests on a slight overlap of the bands, so these figures are only rough.", "The remaining notes are on the crystal's structure and ground state.", "In its magnetic order, a distortion strains the crystal by up to 0.3% and shifts atoms by up to 0.02 Å, which is averaged out in the structure that is given."]}, "run_times": {"this_property": ["r²SCAN single point with band energies, 6 runs (20 atoms, 192 k-points, spin-polarised): from 94 s (bands at 82 k-points) to 2.7 min (bands at 320 k-points) on 16 vCPUs (AMD EPYC), summing to 13 min.", "BoltzTraP2, band interpolation and Boltzmann transport, 3 runs (20 atoms, 14 bands): from 3 s (82 irreducible k-points) to 4 s (602 irreducible k-points) on 4 vCPUs (AMD EPYC), summing to 10 s.", "Together these used 3.6 vCPU-hours."]}}